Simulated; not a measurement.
{"formula": "Sr2AlSbS5", "space_group": "Cmc2_1", "property": "relaxed structure and formation energy", "method": {"name": "r²SCAN", "program": "dft", "known_error": "On compounds other than oxides and halides in our tests, it missed measured formation enthalpies by 0.06 eV per atom and volumes by 1.6% on average. Its competing phases and elements may have used any of our builds. Put on one zero, their energies agreed within 0.13 meV per atom in nine of ten, but about one magnetic run in fifty ended in another state."}, "notes": ["A learned potential took the relaxation's first steps, and DFT finished it. No distortion of lower symmetry was looked for, except any that an order of spins or orbitals brings, so the crystal may be unstable against one.", "The values with spin–orbit coupling rest on a further run, with no atom moved. All the others leave it out.", "The hull is built from a list of measured and predicted phases of these elements, in the same method. Most of those were relaxed by a learned potential and then loosely by DFT, which in a few left the potential's cell as it was.", "A label such as Sr1 counts that element's sites, in the structure's order.", "Our list of phases has no other structure of this formula, so none was compared.", "The gap in r²SCAN is typically 20 to 30% too narrow, by our tests."], "values": {"formation_energy_eV_per_atom": -1.554, "energy_above_hull_meV_per_atom": 34, "cohesive_energy_eV_per_atom": 4.28, "band_gap_eV": 1.97, "gap_is_direct": false, "least_direct_gap_eV": 2.11, "density_g_per_cm3": 3.69, "volume_Å3_per_atom": 24.2, "magnetic_order": "none", "formation_energy_with_spin_orbit_eV_per_atom": -1.551, "band_gap_with_spin_orbit_eV": 1.91, "least_direct_gap_with_spin_orbit_eV": 2.05, "dimensions_of_bonding": 3, "is_polar": true, "nearest_neighbours_Å": {"Al–S": 2.21, "Sb–S": 2.46, "Sr–S": 3.02}, "neighbours": {"Sr1 and Sr2": "8 S at 3.02 to 3.54 Å", "Al": "4 S (1 at 2.21, 1 at 2.26 and 2 at 2.32 Å) [AlS₄ tetrahedron, angles 104 to 116°]", "Sb": "6 S (5 at 2.46 to 2.87 and 1 at 3.31 Å)", "S1": "2 Al at 2.32 Å (116° apart), 2 Sr at 3.15 and 3.33 Å and 1 Sb at 3.31 Å", "S2": "2 Sb at 2.70 Å (94° apart) and 3 Sr (1 at 3.03 and 2 at 3.10 Å)", "S3": "1 Al at 2.26 Å, 2 Sb at 2.87 Å and 3 Sr (2 at 3.33 and 1 at 3.54 Å)", "S4": "1 Sb at 2.46 Å and 4 Sr (2 at 3.04 and 2 at 3.06 Å)", "S5": "1 Al at 2.21 Å and 4 Sr (2 at 3.02 and 2 at 3.05 Å)"}, "shortest_distances_of_other_pairs_Å": {"Al–Sb": 3.69, "Sr–Al": 3.73, "Sr–Sb": 3.89, "Sr–Sr": 3.95, "Al–Al": 3.95, "Sb–Sb": 3.95}, "lowest_mixture_of_other_formulas": [{"formula": "Sr2Sb2S5", "space_group": "P2_1/c", "share_of_atoms": 0.5, "formation_energy_eV_per_atom": -1.305, "structure_is_by_analogy": true}, {"formula": "SrAl2S4", "space_group": "Fddd", "share_of_atoms": 0.389, "formation_energy_eV_per_atom": -1.702, "structure_is_from": "the Materials Project"}, {"formula": "SrS", "space_group": "Fm-3m", "share_of_atoms": 0.111, "formation_energy_eV_per_atom": -2.464, "structure_is_from": "the Materials Project"}], "energy_above_that_mixture_meV_per_atom": 34}, "structure": {"cell": {"a": 3.947, "b": 17.549, "c": 12.576}, "sites": [["Sr", "4a", 0, 0.1116, 0], ["Sr", "4a", 0, 0.1286, 0.3516], ["Al", "4a", 0, 0.4531, 0.2649], ["Sb", "4a", 0, 0.2018, 0.6432], ["S", "4a", 0, 0.0147, 0.6783], ["S", "4a", 0, 0.2842, 0.9982], ["S", "4a", 0, 0.3272, 0.3044], ["S", "4a", 0, 0.3403, 0.6734], ["S", "4a", 0, 0.4911, 0.9226]], "relaxed_in": "r²SCAN", "before_relaxation": {"source": "a calculated one from the Alexandria database", "space_group": "Cmc2_1", "cell": {"a": 3.966, "b": 17.605, "c": 12.645}, "sites": [["Sr", "4a", 0, 0.1123, 0], ["Sr", "4a", 0, 0.1273, 0.3509], ["Al", "4a", 0, 0.4503, 0.262], ["Sb", "4a", 0, 0.2029, 0.6448], ["S", "4a", 0, 0.0205, 0.6725], ["S", "4a", 0, 0.2855, 0.9988], ["S", "4a", 0, 0.3244, 0.3043], ["S", "4a", 0, 0.3439, 0.6729], ["S", "4a", 0, 0.4927, 0.9188]]}}, "notes_on_the_results": {"notes": ["Through its 8 S, Sr1 shares faces with 3 Sr, edges with 3 Sr, 2 Al and 3 Sb, and corners with 4 Sr, 2 Al and 3 Sb. Through its 8 S, Sr2 shares faces with 3 Sr, edges with 3 Sr, 2 Al and 3 Sb, and corners with 4 Sr, 1 Al and 3 Sb. Through its 4 S, Al shares edges with 4 Sr and 2 Sb, and corners with 3 Sr and 2 Al (Al–S–Al 116°). Through its 6 S, Sb shares edges with 6 Sr, 2 Al and 2 Sb, and corners with 6 Sr.", "The formation energy is relative to fcc Sr (ferromagnetic in r²SCAN, unlike the real metal; the moments lower that metal by about 8 meV per Sr atom), fcc Al, rhombohedral Sb and orthorhombic S₈.", "No moments survive from a start with parallel spins.", "The band gap is indirect, from a point near k = (0.23, 0.92, 0.06) to a point near k = (0, 0.67, 0). The least direct gap lies at a point near k = (0, 0.77, 0). Here k is in the reciprocal axes of the conventional cell."]}, "run_times": {"relaxation_and_ground_state": ["The learned potential PET-MAD, first guess at the structure, which DFT may not use (18 atoms): 12 s on 4 vCPUs (Intel Xeon).", "r²SCAN single point, 3 runs (18 atoms): from 17 s (20 k-points) to 92 s (24 k-points, spin-polarised) on 4 vCPUs, summing to 2.4 min.", "r²SCAN relaxation (18 atoms, 24 k-points, 7 steps): 37 s on 4 vCPUs (AMD EPYC).", "r²SCAN single point with band energies (18 atoms, 24 k-points, bands at 49 k-points): 17 s on 16 vCPUs (AMD EPYC).", "r²SCAN single point with band energies, 2 runs (18 atoms, 24 k-points): 22 s (bands at 8 k-points) and 29 s (bands at 21 k-points) on 4 vCPUs (AMD EPYC).", "r²SCAN+SOC single point with band energies (18 atoms, 20 k-points, bands at 15 k-points): 30 s on 16 vCPUs (AMD EPYC).", "Together these used 29 vCPU-minutes."]}}